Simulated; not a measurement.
{"formula": "V3W3B4", "space_group": "Amm2", "property": "plasma frequency and Fermi velocity", "method": {"name": "r²SCAN", "program": "The DFT code and BoltzTraP2 26.3.1", "known_error": "In our tests on 28 metals, its plasma frequencies missed the measured ones by 13% in the median and were mostly too high, most of all in the magnets Fe and FeSn, at 1.7 and 2.6 times the measured."}, "notes": ["BoltzTraP2 interpolated the bands from 771 irreducible k-points. The sums over the Fermi surface are at 300 K, without spin–orbit coupling. The plasma frequency is Drude's, unscreened. All electrons are taken to have one mean free path λ, which isn't calculated. Correlations that make electrons heavier are left out."], "values": {"plasma_frequency_eV": 4.12, "rms_fermi_velocity_1e5_m_per_s": 3.72, "resistivity_times_mean_free_path_1e-16_ohm_m2": 12.2, "lowest_plasma_frequency_eV": 3.47, "highest_plasma_frequency_eV": 4.42, "resistivity_times_mean_free_path_along_best_axis_1e-16_ohm_m2": 11.2, "resistivity_times_mean_free_path_along_worst_axis_1e-16_ohm_m2": 14.4}, "structure": {"cell": {"a": 3.106, "b": 8.228, "c": 8.271}, "sites": [["V", "2a", 0, 0, 0], ["V", "4e", 0.5, 0.247, 0.0721], ["W", "2a", 0, 0, 0.6457], ["W", "4d", 0, 0.1789, 0.3222], ["B", "2b", 0.5, 0, 0.2052], ["B", "2b", 0.5, 0, 0.4364], ["B", "4e", 0.5, 0.1108, 0.8265]], "relaxed_in": "r²SCAN", "starting_structure": "a calculated one from the Alexandria database"}, "ground_state": {"method": "r²SCAN", "program": "dft", "energy_above_hull_meV_per_atom": 6, "magnetic_order": "none"}, "notes_on_the_results": {"notes": ["The plasma frequency is 4.42 eV along c, 4.39 along b and 3.47 along a, with a root mean square of 4.12. On their own k-mesh, these sums have 0.50 states per eV and atom at the Fermi level.", "The resistivity times λ is 11.2 × 10⁻¹⁶ Ω m² along c, 11.5 along b and 14.4 along a, with a harmonic mean of 12.2."]}, "run_times": {"this_property": ["r²SCAN single point with band energies (10 atoms, 400 k-points, bands at 118 k-points): 25 s on 4 vCPUs (AMD EPYC).", "r²SCAN single point with band energies, 4 runs (10 atoms, 400 k-points): from 13 s (bands at 325 k-points) to 20 s (bands at 771 k-points) on 16 vCPUs (AMD EPYC), summing to 65 s.", "BoltzTraP2, band interpolation and Boltzmann transport, 3 runs (10 atoms, 6 bands): from 4 s (325 irreducible k-points) to 6 s (771 irreducible k-points) on 4 vCPUs, summing to 15 s.", "Together these used 20 vCPU-minutes."]}}